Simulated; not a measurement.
{"formula": "Mn7O12", "space_group": "Im-3", "property": "orbital make-up of the electronic states", "method": {"name": "r²SCAN+U (U = 1.7 eV on Mn), with Löwdin's projections of the states", "program": "our DFT code", "known_error": "In our tests on eleven compounds of Cr to Ni, VASP's U, which acts on other orbitals than our DFT code's, gave the d states 1 to 9 points more of the valence edge, in one made the lowest empty state another band's, and moved the d states' centre up by up to 0.4 eV and the anion's p down by up to 0.6 in the five where those were compared, while another choice of orbitals often changes a share by 10 to 60% of itself."}, "notes": ["Our DFT code projects the states on free atoms' orbitals, made orthogonal by Löwdin's method, and our own script averages over energy, so counts and shares are approximate.", "A shell's centre is the mean energy of the middle 80% of its filled states, over all its element's atoms, and its marks are the means around their 10% and 90% points. Its count includes its share of the bonds, so a formally empty shell has one too.", "What a shell has below the lowest energy that is counted, as in the 2s bands of N, O and F, is left out, so its count can be short.", "Energies are from the Fermi level, and states are counted down to −12 eV. A shell may have gaps between its marks, so its centre is a mean and needn't be a level. Weight in a distant band can pull a mark far out, and the centre too.", "The U lowers the filled states of the shell that it acts on and raises the empty ones, so these figures depend on its size.", "Densities of states are of both spins, and are converged to about 5%, except beside narrow peaks and in dips. Those at the Fermi level are averaged over about 0.1 eV, so beside a steep edge they take in its tail.", "The rest of the states lies in shells that aren't named, such as most elements' outer s, or in no orbital, as between the atoms. Most metals' empty p shells aren't projected on, so their neighbours' counts and shares take in part of that weight.", "The remaining notes are on the crystal's structure and ground state.", "r²SCAN+U can choose the wrong magnetic order, or give one to a crystal that really has none."], "caution": "The crystal's structure or ground state is in some doubt; see the notes after the results.", "values": {"filled_shells": {"Mn 3d": {"electrons_per_atom": 4.8, "centre_eV": -4.78, "lower_mark_eV": -7.0, "upper_mark_eV": -2.2}, "O 2p": {"electrons_per_atom": 5.0, "centre_eV": -4.17, "lower_mark_eV": -6.8, "upper_mark_eV": -1.7}}, "states_at_the_fermi_level_per_eV_per_atom": 0.22, "mean_states_per_eV_per_atom_in_ranges_from_the_fermi_level": {"−1.5 to 0 eV": 0.21, "−0.3 to 0 eV": 0.17, "0 to 0.3 eV": 0.22, "0 to 1.5 eV": 0.16}, "shares_at_the_fermi_level_percent": {"Mn 3d": 56, "O 2p": 34, "the rest": 10}, "states_at_the_fermi_level_per_eV_per_atom_of_its_element": {"Mn 3d": 0.34, "O 2p": 0.12}}, "structure": {"cell": {"a": 7.247}, "sites": [["Mn", "6b", 0, 0.5, 0.5], ["Mn", "8c", 0.25, 0.25, 0.25], ["O", "24g", 0, 0.1881, 0.3148]], "relaxed_in": "r²SCAN+U (U = 1.7 eV on Mn)", "starting_structure": "a calculated one from the Materials Project"}, "ground_state": {"method": "r²SCAN+U", "program": "our DFT code", "energy_above_hull_meV_per_atom": 41, "magnetic_order": "ferromagnetic", "kind_of_order_is_decided_in_this_method": false}, "notes_on_the_results": {"notes": ["Within 1.5 eV of the Fermi level the density of states, per eV and atom and averaged over about 0.1 eV, is highest (0.80) at −1.30 eV. It stays above half of that from −1.58 to −1.12 eV, which reaches beyond those 1.5 eV. Unaveraged, it is under 0.002, as in a gap or a very light band, from about −0.98 to −0.33 eV.", "The remaining notes are on the crystal's structure and ground state.", "The electrons with a U may settle in several states, and this is the lowest that a search found in this cell.", "The crystal comes out as a metal with its U, which suits insulators: a U favours moments, and an order of charges or orbitals that would open a gap can be missed."]}, "run_times": {"this_property": ["Our DFT code, r²SCAN+U single point with density of states (19 atoms, 7×7×7 k-mesh, 13×13×13 k-mesh for the density of states, spin-polarised): 36 s on 16 vCPUs (AMD EPYC)."]}}